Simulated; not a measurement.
{"formula": "Mg2PdAg", "space_group": "Fm-3m", "property": "optical response and colour of a metal", "method": {"name": "r²SCAN", "program": "dft", "known_error": "In our tests on 21 metals, its reflectance near 633 nm missed the measured one by 4 percentage points in the median, but by 19 to 28 in copper, TiN and AuAl₂, and in an earlier test by 38 in VN."}, "notes": ["The spectrum is that of independent particles, without local fields or spin–orbit coupling. The free electrons' damping isn't calculated, but taken as 0.1 eV. The transitions between bands are smeared by 0.1 eV, and their lifetimes, which would smooth peaks and dips, are left out.", "A reflectance is a flat surface's at normal incidence, and the colour is that of its mirror reflection in daylight. They and ε are means over polarisations. The film is free-standing and has that mean ε, and the sunlight is AM1.5G. The sphere is far smaller than the wavelength, and a value for a range is a mean over photon energy. The dip is the lowest clear local minimum from 390 to 750 nm, and its place is only rough.", "r²SCAN puts the filled d bands of Ag too high, so any transitions from them begin too low, in a true metal by some tenths of an eV.", "The lowest plasmon is taken as the first energy at which ε₁ rises through zero with an ε₂ under 2, or under 5 if that zero is sharp. The strongest peak of energy loss can lie far higher."], "caution": "The crystal's structure or ground state is in some doubt; see the notes after the results.", "structure": {"cell": {"a": 6.454}, "sites": [["Mg", "8c", 0.25, 0.25, 0.25], ["Pd", "4a", 0, 0, 0], ["Ag", "4b", 0.5, 0.5, 0.5]], "relaxed_in": "r²SCAN", "starting_structure": "a calculated one from the Alexandria database"}, "values": {"unscreened_plasma_energy_of_free_electrons_eV": 8.31, "lowest_plasmon_eV": 7.77, "interband_onset_eV": null, "reflectance_percent": {"450 nm": 60, "550 nm": 64, "633 nm": 89, "650 nm": 91}, "permittivity_at_633_nm": {"ε1": -12, "ε2": 2.8}, "dip_in_reflectance": {"wavelength_nm": 510, "reflectance_percent": 50}, "interband_ε2": {"0.5 eV": 36, "0.75 eV": 21, "1 eV": 6.9, "1.25 eV": 3.5, "1.5 eV": 2.0, "2 eV": 2.1, "3 eV": 6.5, "5 eV": 3.5}, "plasmonic_quality_−ε1/ε2_at_633_nm": 4.3, "colour_CIELAB": {"L*": 86, "a*": 16, "b*": 9, "C*": 18}, "sunlight_absorbed_by_an_opaque_piece_percent": 17, "daylight_through_a_10_nm_film_percent": 54, "absorption_of_a_small_sphere_in_water_um2_per_um3": {"400 to 700 nm": 28, "700 to 1350 nm": 0.83}, "mean_interband_ε2_from_800_to_2500_nm": 13}, "ground_state": {"method": "r²SCAN", "program": "dft", "energy_above_hull_meV_per_atom": 7, "magnetic_order": "none"}, "notes_on_the_results": {"notes": ["With the transitions between bands, the lowest plasmon lies at 7.77 eV, where the mean ε₁ rises through zero and ε₂, with the free electrons' part, is 2.0.", "Up to 8 eV, the mean ε₂ of the transitions between bands has local peaks of 9.6 at 2.7 eV and 3.8 at 5.1 eV. It is already over 1 at 0.3 eV, the lowest energy that is looked at, so no onset is given. A clear window, in which it stays under 1 just above the plasmon, is looked for only where the plasmon lies under 5 eV.", "Between 0.5 and 5 eV, a small sphere of it in water absorbs with its most prominent peak at 4.38 eV, where its cross-section for each volume is 141 μm² per μm³ and ε is −2.5 + 3.0i. The sphere's plasmon needs ε₁ near −3.5 and a small ε₂.", "The remaining notes are on the crystal's structure and ground state.", "Another structure of this formula, one from the Materials Project in space group P4/mmm, lies 6 meV per atom below the crystal."]}, "run_times": {"this_property": ["r²SCAN single point with independent-particle optics (4 atoms, 1,024 k-points, 56 bands, k·p interpolation between the k-points): 24 s on 4 vCPUs (Intel Xeon)."]}}